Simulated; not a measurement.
{"formula": "ZrV2O7", "space_group": "Pa-3", "property": "core-level binding energy in X-ray photoemission", "of": {"line": "V 2p3/2"}, "method": {"name": "HSE06 without the valence electrons' spin–orbit coupling, with a core electron taken out of one atom in a supercell of 40 atoms, and the valence electrons relaxed (ΔSCF)", "program": "dft", "known_error": "In our tests without moments, this calculation in HSE06 put 15 measured lines of elements past Ti too low by 0.4 to 2.8 eV, so only differences between one element's crystals should be set against measurements."}, "notes": ["The hole leaves the supercell charged. The DFT code adds 0.59 eV for its periodic images, with the electrons' permittivity of 3.9 that it gives in r²SCAN.", "Counted from the valence band's top, an energy tells as much of that top as of the atom's charge, and a spectrum that is counted from the Fermi level would lie higher.", "The energies are the calculation's own, with no measured line to set their scale. In the supercell, the DFT code's search for a lower state of the electrons was off. Satellites, vibrations and surfaces are left out.", "The remaining notes are on the crystal's structure and ground state.", "In our tests on thirteen oxides of pentavalent V, the gap in r²SCAN was from 13% narrower than the measured one to 30% wider, and more often wider."], "structure": {"cell": {"a": 8.914}, "sites": [["Zr", "4a", 0, 0, 0], ["V", "8c", 0.3858, 0.3858, 0.3858], ["O", "4b", 0.5, 0.5, 0.5], ["O", "24d", 0.0635, 0.7051, 0.4082]], "relaxed_in": "r²SCAN", "starting_structure": "a calculated one from the Materials Project"}, "values": {"binding_energy_from_the_valence_band_top_eV": 514.1, "counted_from": "the valence band's top"}, "ground_state": {"method": "r²SCAN", "program": "dft", "energy_above_hull_meV_per_atom": 0, "magnetic_order": "none"}, "notes_on_the_results": {"notes": ["The same calculation in plain r²SCAN gives 517.14 eV. Part of that difference is the core's own, and alike in all of the element's crystals."]}, "run_times": {"this_property": ["HSE06 single point (40 atoms, 2×2×2 k-mesh): 4.3 min on 16 vCPUs (Intel Xeon).", "r²SCAN DFPT permittivity and Born charges with their ground state (40 atoms, 32 k-points): 4.4 min on 16 vCPUs (Intel Xeon).", "pydefect, image-charge correction: 2 s on 4 vCPUs (Intel Xeon).", "HSE06 ΔSCF core-level binding energy from a ground state and a spin-polarised core-hole run (40 atoms, 2×2×2 k-mesh): 20 min on 16 vCPUs (Intel Xeon).", "r²SCAN single point (40 atoms, 2×2×2 k-mesh): 10 s on 4 vCPUs (AMD EPYC).", "r²SCAN ΔSCF core-level binding energy from a ground state and a spin-polarised core-hole run (40 atoms, 2×2×2 k-mesh): 38 s on 16 vCPUs (Intel Xeon).", "Together these used 7.7 vCPU-hours."]}}